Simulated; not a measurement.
{"formula": "CoPd4Ag", "space_group": "P4/mmm", "property": "relaxed structure and formation energy", "method": {"name": "r²SCAN", "program": "dft", "known_error": "On magnetic metals in our tests, it missed measured formation enthalpies by 0.08 eV per atom and volumes by 2% on average. Its competing phases and elements may have used any of our builds. Put on one zero, their energies agreed within 0.13 meV per atom in nine of ten, but about one magnetic run in fifty ended in another state."}, "notes": ["A learned potential took the relaxation's first steps, and DFT finished it. No distortion of lower symmetry was looked for, except any that an order of spins or orbitals brings, so the crystal may be unstable against one.", "The hull is built from a list of measured and predicted phases of these elements, in the same method. Most of those were relaxed by a learned potential and then loosely by DFT, which in a few left the potential's cell as it was.", "In our tests the cohesive energies of 22 transition metals missed by 0.4 eV per atom on average, and a compound carries its elements' errors in proportion.", "The states at the Fermi level are averaged over about 0.1 eV.", "A label such as Pd1 counts that element's sites, in the structure's order.", "The formation energy is relative to ferromagnetic fcc Co (lower in r²SCAN than its usual form), fcc Pd (ferromagnetic in r²SCAN, unlike the real metal; the moments lower that metal by about 10 meV per Pd atom) and fcc Ag.", "Our list of phases has no other structure of this formula, so none was compared.", "r²SCAN puts the magnetic metals Cr, Fe and Co too low in energy beside many of their compounds, so one that has been made can seem unstable, most of all where that element is among its competing phases. In our tests, the formation energies of CoSb, Co₂P, Zr₂Co, HfCo₂, FeGe, FeSi and Cr₃Si lay about 0.1 to 0.2 eV per atom above measured ones, but those of Pt's alloys with Cr or Fe (CrPt₃, FePt, FePt₃ and Fe₃Pt) lay about as far below.", "r²SCAN can give a metal moments that are too large, or that the real one lacks, and can choose the wrong order."], "caution": "Some of these results are doubtful; see the notes after them.", "structure": {"cell": {"a": 2.741, "c": 11.76}, "sites": [["Co", "1a", 0, 0, 0], ["Pd", "2g", 0, 0, 0.3221], ["Pd", "2h", 0.5, 0.5, 0.1495], ["Ag", "1d", 0.5, 0.5, 0.5]], "relaxed_in": "r²SCAN", "before_relaxation": {"source": "a calculated one from the Alexandria database", "space_group": "P4/mmm", "cell": {"a": 2.773, "c": 11.757}, "sites": [["Co", "1a", 0, 0, 0], ["Pd", "2g", 0, 0, 0.3204], ["Pd", "2h", 0.5, 0.5, 0.1478], ["Ag", "1d", 0.5, 0.5, 0.5]]}}, "values": {"formation_energy_eV_per_atom": -0.028, "energy_above_hull_meV_per_atom": 13, "cohesive_energy_eV_per_atom": 4.03, "band_gap_eV": 0.0, "states_at_fermi_level_per_eV_per_atom": 0.76, "unenhanced_sommerfeld_coefficient_mJ_per_K2_per_mol_of_atoms": 1.78, "density_g_per_cm3": 11.13, "volume_Å3_per_atom": 14.73, "magnetic_order": "antiferromagnetic", "kind_of_order_is_decided_in_this_method": false, "net_moment_μB_per_formula_unit": 0.0, "dimensions_of_bonding": 3, "is_polar": false, "nearest_neighbours_Å": {"Co–Pd": 2.62, "Ag–Ag": 2.74, "Pd–Pd": 2.74}, "neighbours": {"Co": "8 Pd at 2.62 Å and 4 Co at 2.74 Å [cuboctahedron]", "Pd1": "8 Pd (4 at 2.74 and 4 at 2.81 Å) and 4 Ag at 2.85 Å [cuboctahedron]", "Pd2": "4 Co at 2.62 Å and 8 Pd (4 at 2.74 and 4 at 2.81 Å) [cuboctahedron]", "Ag": "4 Ag at 2.74 Å and 8 Pd at 2.85 Å [cuboctahedron]"}, "lowest_mixture_of_other_formulas": [{"formula": "CoPd2", "space_group": "I4/mmm", "share_of_atoms": 0.417, "formation_energy_eV_per_atom": -0.025, "structure_is_from": "Alexandria"}, {"formula": "PdAg", "space_group": "R-3m", "share_of_atoms": 0.333, "formation_energy_eV_per_atom": -0.076, "structure_is_from": "the Materials Project"}, {"formula": "CoPd8", "space_group": "I4/mmm", "share_of_atoms": 0.25, "formation_energy_eV_per_atom": -0.021, "structure_is_from": "OQMD"}], "energy_above_that_mixture_meV_per_atom": 13}, "notes_on_the_results": {"notes": ["The magnetic order is undecided, since the lowest states are too close to rank with confidence."]}, "run_times": {"relaxation_and_ground_state": ["The learned potential PET-OMat, first guess at the structure, which DFT may not use (6 atoms): 13 s on 4 vCPUs (AMD EPYC).", "r²SCAN single point, 10 runs: from 10 s (6 atoms, 98 k-points, spin-polarised) to 38 s (6 atoms, 1,296 k-points, spin-polarised) on 4 vCPUs (AMD EPYC), summing to 3.2 min.", "r²SCAN single point, 6 runs (spin-polarised): from 14 s (12 atoms, 256 k-points, light settings) to 41 s (24 atoms, 128 k-points, light settings) on 16 vCPUs (AMD EPYC), summing to 2.9 min.", "r²SCAN relaxation (6 atoms, 400 k-points, spin-polarised, 5 steps): 19 s on 4 vCPUs (AMD EPYC).", "r²SCAN relaxation, 2 runs (spin-polarised): 18 s (6 atoms, 1,296 k-points, 5 steps) and 43 s (12 atoms, 648 k-points, 4 steps) on 16 vCPUs (AMD EPYC).", "r²SCAN single point with band energies (12 atoms, 648 k-points, bands at 147 k-points, spin-polarised): 36 s on 16 vCPUs (AMD EPYC).", "Together these used 87 vCPU-minutes."]}}